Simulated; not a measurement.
{"material": "amorphous Y₀.₆La₀.₄O₁.₅ on 4H-SiC", "family": "amorphous insulators on GaN and silicon carbide", "design": {"channel": "4H-SiC", "host": "Y", "guest": "La", "share": 0.4, "nitrogen": 0}, "what": "one periodic stack of amorphous Y₀.₆La₀.₄O₁.₅ and 4H-SiC(0001), with two interfaces", "formula": "La14Y22C120H24O66Si120", "method": "Quenched from the melt with the learned potential PET-MAD, and partly relaxed in r²SCAN with the channel's inner planes held. The barriers use this stack's line-up, HSE06 edges for the channel, and dielectric-dependent PBE0 edges for the vibrating glass. The channel is two mirrored halves, whose backs are capped with hydrogen and face each other across a gap.", "check_against_measurements": {"summary": "Barriers for holes were compared with 18 photoemission values from three groups, mostly of simple oxides on GaN. A change of insulator within one group's values was 0.63 eV off, against 1.03 eV for predicting no change, but among the metal oxides alone it was hardly better than predicting no change. Barriers for electrons failed the same check (1.6 eV off, no better than no change), and oxynitrides, the interface's own dipole and the other properties are unchecked.", "properties": {"barrier for holes": {"bar": "missed, with an error in a change of 0.63 eV, where 0.5 was allowed and predicting no change gives 1.03", "least_change_taken_as_resolved": "0.65 eV"}}, "failed": {"barrier for electrons": "an error in a change of 1.63 eV, against a bar of 0.50 and 1.60 for predicting no change"}}, "known_limit": "Against 12 measured cases on GaN and SiC, ten of this method's conduction edges were within about 0.8 eV, as often high as low. MgO's was about 3 eV too low, and that of an oxide of Al and Ti 1.5 eV too high. So a change in the barrier for electrons between insulators was no better than predicting none.", "caveats": ["By our own rule, a cell is partly crystallised if its cations' strongest Bragg peak is over half a perfect crystal's. Glassy ones have 0.15 to 0.4 of it, and some lie between.", "The hybrid's gaps of these glasses can miss those of real films by about 2 eV either way. Silica's is 9.9 eV against a measured 8.9 (Afanas'ev and Stesmans, 2000), and MgO's barriers on GaN are 2.3 eV for holes and 0.1 for electrons, against a measured 1.2 and 2.8 (Supardan and colleagues, 2019)."], "quench_ps": 13.8, "partly_crystallised": false, "strongest_bragg_peak_of_the_cations": 0.385, "barriers_ev": {"electrons": -0.235, "holes": 2.437}, "r2scan_gap_at_one_k_point_ev": 1.43, "largest_force_left_ev_angstrom": 0.081, "structure_from_learned_potential": {"lattice_angstrom": [[9.228, 5.328, 0.0], [-9.228, 5.328, 0.0], [0.0, 0.0, 47.027]], "sites_fractional": [["Si", 0.9996, 0.504, 0.5817], ["Si", 0.1703, 0.8358, 0.5831], ["Si", 0.9975, 0.997, 0.5828], ["Si", 0.1669, 0.3317, 0.5842], ["Si", 0.3316, 0.6654, 0.5842], ["Si", 0.3338, 0.1673, 0.5841], ["Si", 0.4999, 0.4994, 0.5815], ["Si", 0.6682, 0.8385, 0.5832], ["Si", 0.5047, 0.0061, 0.5856], ["Si", 0.669, 0.3338, 0.5791], ["Si", 0.8268, 0.6636, 0.5832], ["Si", 0.8399, 0.1725, 0.5828], ["C", 0.1683, 0.6686, 0.5692], ["C", 0.3372, 0.0037, 0.5704], ["C", 0.1672, 0.1657, 0.5699], ["C", 0.3322, 0.4988, 0.5696], ["C", 0.4992, 0.8359, 0.5706], ["C", 0.4995, 0.3319, 0.569], ["C", 0.6652, 0.6693, 0.5692], ["C", 0.8342, 0.0027, 0.5692], ["C", 0.6699, 0.1675, 0.5692], ["C", 0.8323, 0.5016, 0.5682], ["C", 0.9983, 0.8302, 0.5697], ["C", 0.004, 0.3377, 0.5692], ["Si", 0.1675, 0.6672, 0.5294], ["Si", 0.3341, 0.0006, 0.5299], ["Si", 0.1669, 0.1665, 0.5297], ["Si", 0.3326, 0.4999, 0.5296], ["Si", 0.4994, 0.8339, 0.5302], ["Si", 0.4996, 0.3326, 0.5288], ["Si", 0.6665, 0.6678, 0.5293], ["Si", 0.8333, 0.0003, 0.5293], ["Si", 0.667, 0.1663, 0.5291], ["Si", 0.8332, 0.5004, 0.5285], ["Si", 0.9996, 0.8326, 0.5297], ["Si", 0.0012, 0.334, 0.5294], ["C", 0.1667, 0.5, 0.5159], ["C", 0.3333, 0.8333, 0.5159], ["C", 0.1667, 1.0, 0.5159], ["C", 0.3333, 0.3333, 0.5159], ["C", 0.5, 0.6667, 0.5159], ["C", 0.5, 0.1667, 0.5159], ["C", 0.6667, 0.5, 0.5159], ["C", 0.8333, 0.8333, 0.5159], ["C", 0.6667, 1.0, 0.5159], ["C", 0.8333, 0.3333, 0.5159], ["C", 0.0, 0.6667, 0.5159], ["C", 0.0, 0.1667, 0.5159], ["Si", 0.1667, 0.5, 0.4756], ["Si", 0.3333, 0.8333, 0.4756], ["Si", 0.1667, 1.0, 0.4756], ["Si", 0.3333, 0.3333, 0.4756], ["Si", 0.5, 0.6667, 0.4756], ["Si", 0.5, 0.1667, 0.4756], ["Si", 0.6667, 0.5, 0.4756], ["Si", 0.8333, 0.8333, 0.4756], ["Si", 0.6667, 1.0, 0.4756], ["Si", 0.8333, 0.3333, 0.4756], ["Si", 0.0, 0.6667, 0.4756], ["Si", 0.0, 0.1667, 0.4756], ["C", 0.1667, 0.6667, 0.4622], ["C", 0.3333, 0.0, 0.4622], ["C", 0.1667, 0.1667, 0.4622], ["C", 0.3333, 0.5, 0.4622], ["C", 0.5, 0.8333, 0.4622], ["C", 0.5, 0.3333, 0.4622], ["C", 0.6667, 0.6667, 0.4622], ["C", 0.8333, 0.0, 0.4622], ["C", 0.6667, 0.1667, 0.4622], ["C", 0.8333, 0.5, 0.4622], ["C", 0.0, 0.8333, 0.4622], ["C", 0.0, 0.3333, 0.4622], ["Si", 0.1667, 0.6667, 0.4221], ["Si", 0.3333, 0.0, 0.4221], ["Si", 0.1667, 0.1667, 0.4221], ["Si", 0.3333, 0.5, 0.4221], ["Si", 0.5, 0.8333, 0.4221], ["Si", 0.5, 0.3333, 0.4221], ["Si", 0.6667, 0.6667, 0.4221], ["Si", 0.8333, 0.0, 0.4221], ["Si", 0.6667, 0.1667, 0.4221], ["Si", 0.8333, 0.5, 0.4221], ["Si", 0.0, 0.8333, 0.4221], ["Si", 0.0, 0.3333, 0.4221], ["C", 1.0, 0.5, 0.4088], ["C", 0.1667, 0.8333, 0.4088], ["C", 0.0, 0.0, 0.4088], ["C", 0.1667, 0.3333, 0.4088], ["C", 0.3333, 0.6667, 0.4088], ["C", 0.3333, 0.1667, 0.4088], ["C", 0.5, 0.5, 0.4088], ["C", 0.6667, 0.8333, 0.4088], ["C", 0.5, 1.0, 0.4088], ["C", 0.6667, 0.3333, 0.4088], ["C", 0.8333, 0.6667, 0.4088], ["C", 0.8333, 0.1667, 0.4088], ["Si", 1.0, 0.5, 0.3686], ["Si", 0.1667, 0.8333, 0.3686], ["Si", 0.0, 0.0, 0.3686], ["Si", 0.1667, 0.3333, 0.3686], ["Si", 0.3333, 0.6667, 0.3686], ["Si", 0.3333, 0.1667, 0.3686], ["Si", 0.5, 0.5, 0.3686], ["Si", 0.6667, 0.8333, 0.3686], ["Si", 0.5, 1.0, 0.3686], ["Si", 0.6667, 0.3333, 0.3686], ["Si", 0.8333, 0.6667, 0.3686], ["Si", 0.8333, 0.1667, 0.3686], ["C", 0.1667, 0.6667, 0.3552], ["C", 0.3333, 0.0, 0.3552], ["C", 0.1667, 0.1667, 0.3552], ["C", 0.3333, 0.5, 0.3552], ["C", 0.5, 0.8333, 0.3552], ["C", 0.5, 0.3333, 0.3552], ["C", 0.6667, 0.6667, 0.3552], ["C", 0.8333, 0.0, 0.3552], ["C", 0.6667, 0.1667, 0.3552], ["C", 0.8333, 0.5, 0.3552], ["C", 0.0, 0.8333, 0.3552], ["C", 0.0, 0.3333, 0.3552], ["H", 0.1667, 0.6667, 0.3324], ["H", 0.3333, 0.0, 0.3324], ["H", 0.1667, 0.1667, 0.3324], ["H", 0.3333, 0.5, 0.3324], ["H", 0.5, 0.8333, 0.3324], ["H", 0.5, 0.3333, 0.3324], ["H", 0.6667, 0.6667, 0.3324], ["H", 0.8333, 0.0, 0.3324], ["H", 0.6667, 0.1667, 0.3324], ["H", 0.8333, 0.5, 0.3324], ["H", 0.0, 0.8333, 0.3324], ["H", 0.0, 0.3333, 0.3324], ["Si", 0.9952, 0.5013, 0.9993], ["Si", 0.1664, 0.8288, 0.0], ["Si", 0.0062, 0.004, 0.9983], ["Si", 0.1657, 0.3391, 0.9982], ["Si", 0.3359, 0.6678, 0.0008], ["Si", 0.3339, 0.1679, 0.9993], ["Si", 0.4987, 0.5019, 0.9996], ["Si", 0.6668, 0.8376, 0.0005], ["Si", 0.4987, 0.0039, 0.9983], ["Si", 0.6681, 0.3411, 0.9995], ["Si", 0.8321, 0.6767, 0.0009], ["Si", 0.8329, 0.1671, 0.9996], ["C", 0.1657, 0.6633, 0.0135], ["C", 0.3321, 0.0004, 0.0128], ["C", 0.1685, 0.1721, 0.0122], ["C", 0.3328, 0.5003, 0.0135], ["C", 0.5004, 0.8383, 0.0131], ["C", 0.4998, 0.3354, 0.0128], ["C", 0.6627, 0.6691, 0.0138], ["C", 0.8367, 0.0021, 0.0128], ["C", 0.6668, 0.1706, 0.0123], ["C", 0.8329, 0.5064, 0.0133], ["C", 0.0035, 0.8377, 0.0133], ["C", 0.9982, 0.3353, 0.0123], ["Si", 0.1662, 0.6657, 0.0535], ["Si", 0.3332, 0.0001, 0.0531], ["Si", 0.1669, 0.1677, 0.0529], ["Si", 0.3331, 0.4995, 0.0535], ["Si", 0.5001, 0.8346, 0.0534], ["Si", 0.4999, 0.3336, 0.0532], ["Si", 0.6656, 0.6669, 0.0537], ["Si", 0.8343, 0.0004, 0.0532], ["Si", 0.6665, 0.1672, 0.053], ["Si", 0.8334, 0.501, 0.0534], ["Si", 0.0009, 0.8345, 0.0534], ["Si", 0.9999, 0.3338, 0.053], ["C", 0.1667, 0.5, 0.0668], ["C", 0.3333, 0.8333, 0.0668], ["C", 0.1667, 1.0, 0.0668], ["C", 0.3333, 0.3333, 0.0668], ["C", 0.5, 0.6667, 0.0668], ["C", 0.5, 0.1667, 0.0668], ["C", 0.6667, 0.5, 0.0668], ["C", 0.8333, 0.8333, 0.0668], ["C", 0.6667, 1.0, 0.0668], ["C", 0.8333, 0.3333, 0.0668], ["C", 0.0, 0.6667, 0.0668], ["C", 0.0, 0.1667, 0.0668], ["Si", 0.1667, 0.5, 0.1071], ["Si", 0.3333, 0.8333, 0.1071], ["Si", 0.1667, 1.0, 0.1071], ["Si", 0.3333, 0.3333, 0.1071], ["Si", 0.5, 0.6667, 0.1071], ["Si", 0.5, 0.1667, 0.1071], ["Si", 0.6667, 0.5, 0.1071], ["Si", 0.8333, 0.8333, 0.1071], ["Si", 0.6667, 1.0, 0.1071], ["Si", 0.8333, 0.3333, 0.1071], ["Si", 0.0, 0.6667, 0.1071], ["Si", 0.0, 0.1667, 0.1071], ["C", 0.1667, 0.6667, 0.1205], ["C", 0.3333, 0.0, 0.1205], ["C", 0.1667, 0.1667, 0.1205], ["C", 0.3333, 0.5, 0.1205], ["C", 0.5, 0.8333, 0.1205], ["C", 0.5, 0.3333, 0.1205], ["C", 0.6667, 0.6667, 0.1205], ["C", 0.8333, 0.0, 0.1205], ["C", 0.6667, 0.1667, 0.1205], ["C", 0.8333, 0.5, 0.1205], ["C", 0.0, 0.8333, 0.1205], ["C", 0.0, 0.3333, 0.1205], ["Si", 0.1667, 0.6667, 0.1606], ["Si", 0.3333, 0.0, 0.1606], ["Si", 0.1667, 0.1667, 0.1606], ["Si", 0.3333, 0.5, 0.1606], ["Si", 0.5, 0.8333, 0.1606], ["Si", 0.5, 0.3333, 0.1606], ["Si", 0.6667, 0.6667, 0.1606], ["Si", 0.8333, 0.0, 0.1606], ["Si", 0.6667, 0.1667, 0.1606], ["Si", 0.8333, 0.5, 0.1606], ["Si", 0.0, 0.8333, 0.1606], ["Si", 0.0, 0.3333, 0.1606], ["C", 1.0, 0.5, 0.1739], ["C", 0.1667, 0.8333, 0.1739], ["C", 0.0, 0.0, 0.1739], ["C", 0.1667, 0.3333, 0.1739], ["C", 0.3333, 0.6667, 0.1739], ["C", 0.3333, 0.1667, 0.1739], ["C", 0.5, 0.5, 0.1739], ["C", 0.6667, 0.8333, 0.1739], ["C", 0.5, 1.0, 0.1739], ["C", 0.6667, 0.3333, 0.1739], ["C", 0.8333, 0.6667, 0.1739], ["C", 0.8333, 0.1667, 0.1739], ["Si", 1.0, 0.5, 0.2142], ["Si", 0.1667, 0.8333, 0.2142], ["Si", 0.0, 0.0, 0.2142], ["Si", 0.1667, 0.3333, 0.2142], ["Si", 0.3333, 0.6667, 0.2142], ["Si", 0.3333, 0.1667, 0.2142], ["Si", 0.5, 0.5, 0.2142], ["Si", 0.6667, 0.8333, 0.2142], ["Si", 0.5, 1.0, 0.2142], ["Si", 0.6667, 0.3333, 0.2142], ["Si", 0.8333, 0.6667, 0.2142], ["Si", 0.8333, 0.1667, 0.2142], ["C", 0.1667, 0.6667, 0.2276], ["C", 0.3333, 0.0, 0.2276], ["C", 0.1667, 0.1667, 0.2276], ["C", 0.3333, 0.5, 0.2276], ["C", 0.5, 0.8333, 0.2276], ["C", 0.5, 0.3333, 0.2276], ["C", 0.6667, 0.6667, 0.2276], ["C", 0.8333, 0.0, 0.2276], ["C", 0.6667, 0.1667, 0.2276], ["C", 0.8333, 0.5, 0.2276], ["C", 0.0, 0.8333, 0.2276], ["C", 0.0, 0.3333, 0.2276], ["H", 0.1667, 0.6667, 0.2503], ["H", 0.3333, 0.0, 0.2503], ["H", 0.1667, 0.1667, 0.2503], ["H", 0.3333, 0.5, 0.2503], ["H", 0.5, 0.8333, 0.2503], ["H", 0.5, 0.3333, 0.2503], ["H", 0.6667, 0.6667, 0.2503], ["H", 0.8333, 0.0, 0.2503], ["H", 0.6667, 0.1667, 0.2503], ["H", 0.8333, 0.5, 0.2503], ["H", 0.0, 0.8333, 0.2503], ["H", 0.0, 0.3333, 0.2503], ["Y", 0.698, 0.0348, 0.649], ["O", 0.5073, 0.5007, 0.671], ["Y", 0.2963, 0.5586, 0.7576], ["O", 0.1266, 0.4923, 0.8943], ["O", 0.5183, 0.8384, 0.671], ["O", 0.4932, 0.4531, 0.8436], ["La", 0.2833, 0.4627, 0.8566], ["O", 0.3467, 0.6647, 0.9662], ["O", 0.8088, 0.6425, 0.6175], ["O", 0.7099, 0.768, 0.8123], ["Y", 0.0182, 0.3787, 0.6466], ["Y", 0.1008, 0.0439, 0.8655], ["O", 0.4292, 0.2283, 0.6917], ["O", 0.8268, 0.1572, 0.9645], ["La", 0.8364, 0.5659, 0.9338], ["La", 0.2781, 0.766, 0.6858], ["O", 0.7864, 0.5641, 0.7931], ["O", 0.4823, 0.4676, 0.757], ["O", 0.816, 0.9942, 0.6883], ["Y", 0.6732, 0.1905, 0.9376], ["O", 0.3841, 0.7743, 0.9129], ["Y", 0.4958, 0.7539, 0.8097], ["O", 0.8241, 0.6972, 0.9669], ["La", 0.9546, 0.9097, 0.7121], ["O", 0.1502, 0.3296, 0.7428], ["O", 0.2687, 0.9101, 0.7208], ["La", 0.3521, 0.3918, 0.7076], ["O", 0.0152, 0.0097, 0.9634], ["O", 0.0656, 0.7171, 0.9127], ["O", 0.983, 0.5019, 0.9639], ["Y", 0.9379, 0.8044, 0.8118], ["O", 0.124, 0.6111, 0.7582], ["O", 0.7851, 0.1161, 0.9052], ["O", 0.6676, 0.8435, 0.9653], ["O", 0.3644, 0.6342, 0.7124], ["O", 0.818, 0.2513, 0.6725], ["O", 0.2593, 0.9531, 0.8636], ["Y", 0.4614, 0.1257, 0.7314], ["O", 0.5413, 0.7668, 0.7627], ["O", 0.9886, 0.5127, 0.6159], ["Y", 0.6929, 0.6764, 0.7637], ["O", 0.1284, 0.771, 0.8096], ["O", 0.1765, 0.8391, 0.6174], ["O", 0.7321, 0.7314, 0.7197], ["O", 0.6937, 0.8204, 0.905], ["O", 0.3404, 0.1802, 0.6194], ["Y", 0.6868, 0.0801, 0.7734], ["O", 0.3281, 0.0726, 0.7726], ["O", 0.1095, 0.2573, 0.6799], ["O", 0.8712, 0.0546, 0.7465], ["O", 0.5295, 0.0322, 0.6196], ["Y", 0.9168, 0.206, 0.7088], ["O", 0.9643, 0.4726, 0.8439], ["La", 0.2784, 0.9702, 0.9305], ["Y", 0.6023, 0.8407, 0.7147], ["O", 0.5097, 0.9584, 0.8066], ["O", 0.3362, 0.168, 0.9641], ["O", 0.5031, 0.4894, 0.6158], ["La", 0.5055, 0.2808, 0.8782], ["Y", 0.3304, 0.0027, 0.8185], ["Y", 0.925, 0.3161, 0.8784], ["La", 0.5469, 0.3571, 0.7962], ["O", 0.991, 0.9893, 0.6169], ["La", 0.1051, 0.7005, 0.8657], ["Y", 0.1431, 0.1157, 0.647], ["Y", 0.515, 0.681, 0.9354], ["O", 0.6451, 0.2567, 0.7659], ["O", 0.6702, 0.8458, 0.6181], ["O", 0.4973, 0.0148, 0.9635], ["O", 0.2882, 0.5427, 0.8062], ["La", 0.9553, 0.4751, 0.795], ["O", 0.2561, 0.1635, 0.9019], ["O", 0.4987, 0.0935, 0.9057], ["O", 0.5129, 0.2048, 0.8342], ["O", 0.9328, 0.7993, 0.8596], ["O", 0.4826, 0.7216, 0.856], ["O", 0.9677, 0.8489, 0.7636], ["O", 0.1136, 0.0378, 0.8194], ["Y", 0.5061, 0.6623, 0.6426], ["O", 0.1679, 0.808, 0.9658], ["O", 0.1684, 0.3527, 0.9631], ["O", 0.851, 0.186, 0.6171], ["La", 0.668, 0.6712, 0.8646], ["O", 0.0696, 0.5856, 0.6705], ["Y", 0.165, 0.8319, 0.7615], ["Y", 0.1735, 0.61, 0.9361], ["La", 0.0566, 0.1614, 0.7793], ["O", 0.4939, 0.5014, 0.9644], ["O", 0.0636, 0.9027, 0.671], ["La", 0.5517, 0.9324, 0.8834], ["O", 0.7505, 0.373, 0.8998], ["O", 0.6057, 0.0399, 0.7279], ["O", 0.899, 0.2314, 0.7929], ["O", 0.0699, 0.2353, 0.8612], ["O", 0.3298, 0.6525, 0.6186], ["O", 0.6769, 0.3572, 0.9645], ["La", 0.547, 0.3408, 0.6475], ["Y", 0.9981, 0.7105, 0.6429], ["O", 0.1577, 0.3185, 0.6189], ["Y", 0.842, 0.994, 0.938], ["Y", 0.3167, 0.3229, 0.9375], ["O", 0.4656, 0.4925, 0.9038]]}, "structure_after_r2scan": {"lattice_angstrom": [[9.228, 5.328, 0.0], [-9.228, 5.328, 0.0], [0.0, 0.0, 47.027]], "sites_fractional": [["Si", 0.0006, 0.4997, 0.5819], ["Si", 0.1689, 0.8354, 0.5829], ["Si", 0.9958, 0.9957, 0.5828], ["Si", 0.1683, 0.3296, 0.5843], ["Si", 0.3305, 0.6632, 0.5839], ["Si", 0.3327, 0.1638, 0.5837], ["Si", 0.5013, 0.5, 0.5818], ["Si", 0.6662, 0.8348, 0.5837], ["Si", 0.5029, 0.0028, 0.5857], ["Si", 0.6693, 0.3325, 0.5738], ["Si", 0.829, 0.6636, 0.5837], ["Si", 0.8396, 0.1696, 0.5832], ["C", 0.1669, 0.6669, 0.5695], ["C", 0.3372, 0.0016, 0.5702], ["C", 0.1669, 0.1637, 0.57], ["C", 0.3331, 0.4973, 0.5697], ["C", 0.4985, 0.8339, 0.5708], ["C", 0.4998, 0.331, 0.5692], ["C", 0.6667, 0.6682, 0.5696], ["C", 0.8319, 0.0001, 0.5695], ["C", 0.6696, 0.1656, 0.5694], ["C", 0.8343, 0.5008, 0.5684], ["C", 0.9979, 0.8299, 0.5697], ["C", 0.0039, 0.3344, 0.5695], ["Si", 0.1673, 0.6668, 0.5295], ["Si", 0.3337, 0.9997, 0.5299], ["Si", 0.1665, 0.1657, 0.5297], ["Si", 0.3328, 0.4998, 0.5297], ["Si", 0.499, 0.8333, 0.5302], ["Si", 0.4989, 0.3325, 0.5282], ["Si", 0.667, 0.6682, 0.5295], ["Si", 0.8331, 0.9999, 0.5295], ["Si", 0.667, 0.1653, 0.5285], ["Si", 0.8343, 0.5011, 0.528], ["Si", 0.9992, 0.8327, 0.5297], ["Si", 0.0016, 0.3334, 0.5295], ["C", 0.1667, 0.5, 0.5159], ["C", 0.3333, 0.8333, 0.5159], ["C", 0.1667, 1.0, 0.5159], ["C", 0.3333, 0.3333, 0.5159], ["C", 0.5, 0.6667, 0.5159], ["C", 0.5, 0.1667, 0.5159], ["C", 0.6667, 0.5, 0.5159], ["C", 0.8333, 0.8333, 0.5159], ["C", 0.6667, 1.0, 0.5159], ["C", 0.8333, 0.3333, 0.5159], ["C", 0.0, 0.6667, 0.5159], ["C", 0.0, 0.1667, 0.5159], ["Si", 0.1667, 0.5, 0.4756], ["Si", 0.3333, 0.8333, 0.4756], ["Si", 0.1667, 1.0, 0.4756], ["Si", 0.3333, 0.3333, 0.4756], ["Si", 0.5, 0.6667, 0.4756], ["Si", 0.5, 0.1667, 0.4756], ["Si", 0.6667, 0.5, 0.4756], ["Si", 0.8333, 0.8333, 0.4756], ["Si", 0.6667, 1.0, 0.4756], ["Si", 0.8333, 0.3333, 0.4756], ["Si", 0.0, 0.6667, 0.4756], ["Si", 0.0, 0.1667, 0.4756], ["C", 0.1667, 0.6667, 0.4622], ["C", 0.3333, 0.0, 0.4622], ["C", 0.1667, 0.1667, 0.4622], ["C", 0.3333, 0.5, 0.4622], ["C", 0.5, 0.8333, 0.4622], ["C", 0.5, 0.3333, 0.4622], ["C", 0.6667, 0.6667, 0.4622], ["C", 0.8333, 0.0, 0.4622], ["C", 0.6667, 0.1667, 0.4622], ["C", 0.8333, 0.5, 0.4622], ["C", 0.0, 0.8333, 0.4622], ["C", 0.0, 0.3333, 0.4622], ["Si", 0.1667, 0.6667, 0.4221], ["Si", 0.3333, 0.0, 0.4221], ["Si", 0.1667, 0.1667, 0.4221], ["Si", 0.3333, 0.5, 0.4221], ["Si", 0.5, 0.8333, 0.4221], ["Si", 0.5, 0.3333, 0.4221], ["Si", 0.6667, 0.6667, 0.4221], ["Si", 0.8333, 0.0, 0.4221], ["Si", 0.6667, 0.1667, 0.4221], ["Si", 0.8333, 0.5, 0.4221], ["Si", 0.0, 0.8333, 0.4221], ["Si", 0.0, 0.3333, 0.4221], ["C", 1.0, 0.5, 0.4088], ["C", 0.1667, 0.8333, 0.4088], ["C", 0.0, 0.0, 0.4088], ["C", 0.1667, 0.3333, 0.4088], ["C", 0.3333, 0.6667, 0.4088], ["C", 0.3333, 0.1667, 0.4088], ["C", 0.5, 0.5, 0.4088], ["C", 0.6667, 0.8333, 0.4088], ["C", 0.5, 1.0, 0.4088], ["C", 0.6667, 0.3333, 0.4088], ["C", 0.8333, 0.6667, 0.4088], ["C", 0.8333, 0.1667, 0.4088], ["Si", 1.0, 0.5, 0.3686], ["Si", 0.1667, 0.8333, 0.3686], ["Si", 0.0, 0.0, 0.3686], ["Si", 0.1667, 0.3333, 0.3686], ["Si", 0.3333, 0.6667, 0.3686], ["Si", 0.3333, 0.1667, 0.3686], ["Si", 0.5, 0.5, 0.3686], ["Si", 0.6667, 0.8333, 0.3686], ["Si", 0.5, 1.0, 0.3686], ["Si", 0.6667, 0.3333, 0.3686], ["Si", 0.8333, 0.6667, 0.3686], ["Si", 0.8333, 0.1667, 0.3686], ["C", 0.1667, 0.6667, 0.3552], ["C", 0.3333, 0.0, 0.3552], ["C", 0.1667, 0.1667, 0.3552], ["C", 0.3333, 0.5, 0.3552], ["C", 0.5, 0.8333, 0.3552], ["C", 0.5, 0.3333, 0.3552], ["C", 0.6667, 0.6667, 0.3552], ["C", 0.8333, 0.0, 0.3552], ["C", 0.6667, 0.1667, 0.3552], ["C", 0.8333, 0.5, 0.3552], ["C", 0.0, 0.8333, 0.3552], ["C", 0.0, 0.3333, 0.3552], ["H", 0.1667, 0.6667, 0.3324], ["H", 0.3333, 0.0, 0.3324], ["H", 0.1667, 0.1667, 0.3324], ["H", 0.3333, 0.5, 0.3324], ["H", 0.5, 0.8333, 0.3324], ["H", 0.5, 0.3333, 0.3324], ["H", 0.6667, 0.6667, 0.3324], ["H", 0.8333, 0.0, 0.3324], ["H", 0.6667, 0.1667, 0.3324], ["H", 0.8333, 0.5, 0.3324], ["H", 0.0, 0.8333, 0.3324], ["H", 0.0, 0.3333, 0.3324], ["Si", 0.9936, 0.4984, 0.0001], ["Si", 0.1645, 0.8262, 0.0007], ["Si", 0.006, 0.0023, 0.9987], ["Si", 0.1653, 0.338, 0.9986], ["Si", 0.3352, 0.6661, 0.0014], ["Si", 0.3331, 0.1644, 0.9997], ["Si", 0.4968, 0.4979, 0.0001], ["Si", 0.6646, 0.834, 0.001], ["Si", 0.4973, 0.0004, 0.999], ["Si", 0.6667, 0.3374, 0.9998], ["Si", 0.831, 0.6746, 0.0009], ["Si", 0.8324, 0.164, 0.9998], ["C", 0.1648, 0.6612, 0.0138], ["C", 0.3309, 0.9977, 0.0131], ["C", 0.1684, 0.1708, 0.0122], ["C", 0.3322, 0.4987, 0.0138], ["C", 0.4995, 0.8361, 0.0135], ["C", 0.4989, 0.3322, 0.013], ["C", 0.6616, 0.6662, 0.0139], ["C", 0.8354, 0.9992, 0.0129], ["C", 0.6664, 0.168, 0.0124], ["C", 0.8314, 0.5044, 0.0133], ["C", 0.002, 0.8356, 0.0134], ["C", 0.9972, 0.3326, 0.0126], ["Si", 0.1661, 0.6652, 0.0537], ["Si", 0.3329, 0.9996, 0.0533], ["Si", 0.167, 0.1676, 0.0529], ["Si", 0.3329, 0.4992, 0.0536], ["Si", 0.4999, 0.8341, 0.0536], ["Si", 0.4997, 0.333, 0.0533], ["Si", 0.6653, 0.6662, 0.0537], ["Si", 0.8341, 0.9998, 0.0533], ["Si", 0.6665, 0.1668, 0.053], ["Si", 0.833, 0.5008, 0.0534], ["Si", 0.0006, 0.8341, 0.0534], ["Si", 0.9997, 0.3332, 0.0531], ["C", 0.1667, 0.5, 0.0668], ["C", 0.3333, 0.8333, 0.0668], ["C", 0.1667, 1.0, 0.0668], ["C", 0.3333, 0.3333, 0.0668], ["C", 0.5, 0.6667, 0.0668], ["C", 0.5, 0.1667, 0.0668], ["C", 0.6667, 0.5, 0.0668], ["C", 0.8333, 0.8333, 0.0668], ["C", 0.6667, 1.0, 0.0668], ["C", 0.8333, 0.3333, 0.0668], ["C", 0.0, 0.6667, 0.0668], ["C", 0.0, 0.1667, 0.0668], ["Si", 0.1667, 0.5, 0.1071], ["Si", 0.3333, 0.8333, 0.1071], ["Si", 0.1667, 1.0, 0.1071], ["Si", 0.3333, 0.3333, 0.1071], ["Si", 0.5, 0.6667, 0.1071], ["Si", 0.5, 0.1667, 0.1071], ["Si", 0.6667, 0.5, 0.1071], ["Si", 0.8333, 0.8333, 0.1071], ["Si", 0.6667, 1.0, 0.1071], ["Si", 0.8333, 0.3333, 0.1071], ["Si", 0.0, 0.6667, 0.1071], ["Si", 0.0, 0.1667, 0.1071], ["C", 0.1667, 0.6667, 0.1205], ["C", 0.3333, 0.0, 0.1205], ["C", 0.1667, 0.1667, 0.1205], ["C", 0.3333, 0.5, 0.1205], ["C", 0.5, 0.8333, 0.1205], ["C", 0.5, 0.3333, 0.1205], ["C", 0.6667, 0.6667, 0.1205], ["C", 0.8333, 0.0, 0.1205], ["C", 0.6667, 0.1667, 0.1205], ["C", 0.8333, 0.5, 0.1205], ["C", 0.0, 0.8333, 0.1205], ["C", 0.0, 0.3333, 0.1205], ["Si", 0.1667, 0.6667, 0.1606], ["Si", 0.3333, 0.0, 0.1606], ["Si", 0.1667, 0.1667, 0.1606], ["Si", 0.3333, 0.5, 0.1606], ["Si", 0.5, 0.8333, 0.1606], ["Si", 0.5, 0.3333, 0.1606], ["Si", 0.6667, 0.6667, 0.1606], ["Si", 0.8333, 0.0, 0.1606], ["Si", 0.6667, 0.1667, 0.1606], ["Si", 0.8333, 0.5, 0.1606], ["Si", 0.0, 0.8333, 0.1606], ["Si", 0.0, 0.3333, 0.1606], ["C", 1.0, 0.5, 0.1739], ["C", 0.1667, 0.8333, 0.1739], ["C", 0.0, 0.0, 0.1739], ["C", 0.1667, 0.3333, 0.1739], ["C", 0.3333, 0.6667, 0.1739], ["C", 0.3333, 0.1667, 0.1739], ["C", 0.5, 0.5, 0.1739], ["C", 0.6667, 0.8333, 0.1739], ["C", 0.5, 1.0, 0.1739], ["C", 0.6667, 0.3333, 0.1739], ["C", 0.8333, 0.6667, 0.1739], ["C", 0.8333, 0.1667, 0.1739], ["Si", 1.0, 0.5, 0.2142], ["Si", 0.1667, 0.8333, 0.2142], ["Si", 0.0, 0.0, 0.2142], ["Si", 0.1667, 0.3333, 0.2142], ["Si", 0.3333, 0.6667, 0.2142], ["Si", 0.3333, 0.1667, 0.2142], ["Si", 0.5, 0.5, 0.2142], ["Si", 0.6667, 0.8333, 0.2142], ["Si", 0.5, 1.0, 0.2142], ["Si", 0.6667, 0.3333, 0.2142], ["Si", 0.8333, 0.6667, 0.2142], ["Si", 0.8333, 0.1667, 0.2142], ["C", 0.1667, 0.6667, 0.2276], ["C", 0.3333, 0.0, 0.2276], ["C", 0.1667, 0.1667, 0.2276], ["C", 0.3333, 0.5, 0.2276], ["C", 0.5, 0.8333, 0.2276], ["C", 0.5, 0.3333, 0.2276], ["C", 0.6667, 0.6667, 0.2276], ["C", 0.8333, 0.0, 0.2276], ["C", 0.6667, 0.1667, 0.2276], ["C", 0.8333, 0.5, 0.2276], ["C", 0.0, 0.8333, 0.2276], ["C", 0.0, 0.3333, 0.2276], ["H", 0.1667, 0.6667, 0.2503], ["H", 0.3333, 0.0, 0.2503], ["H", 0.1667, 0.1667, 0.2503], ["H", 0.3333, 0.5, 0.2503], ["H", 0.5, 0.8333, 0.2503], ["H", 0.5, 0.3333, 0.2503], ["H", 0.6667, 0.6667, 0.2503], ["H", 0.8333, 0.0, 0.2503], ["H", 0.6667, 0.1667, 0.2503], ["H", 0.8333, 0.5, 0.2503], ["H", 0.0, 0.8333, 0.2503], ["H", 0.0, 0.3333, 0.2503], ["Y", 0.6924, 0.02, 0.6492], ["O", 0.4955, 0.4847, 0.671], ["Y", 0.298, 0.5236, 0.7597], ["O", 0.1243, 0.4649, 0.8964], ["O", 0.5092, 0.8234, 0.6735], ["O", 0.4842, 0.4272, 0.8441], ["La", 0.2725, 0.4323, 0.8582], ["O", 0.3463, 0.6631, 0.9667], ["O", 0.8186, 0.6382, 0.6179], ["O", 0.7027, 0.7361, 0.8154], ["Y", 0.0204, 0.3635, 0.6461], ["Y", 0.0929, 0.0176, 0.8669], ["O", 0.426, 0.2097, 0.6908], ["O", 0.8273, 0.1504, 0.9647], ["La", 0.8311, 0.5556, 0.9349], ["La", 0.2718, 0.7384, 0.6961], ["O", 0.7929, 0.5377, 0.7936], ["O", 0.4738, 0.4393, 0.7596], ["O", 0.8105, 0.9708, 0.6886], ["Y", 0.672, 0.1799, 0.9385], ["O", 0.3762, 0.7597, 0.9127], ["Y", 0.4883, 0.7212, 0.8115], ["O", 0.8227, 0.6951, 0.9667], ["La", 0.9557, 0.882, 0.7112], ["O", 0.1361, 0.2901, 0.7443], ["O", 0.2114, 0.8939, 0.7218], ["La", 0.3468, 0.3666, 0.7074], ["O", 0.0169, 0.0101, 0.9638], ["O", 0.0639, 0.6963, 0.9142], ["O", 0.9787, 0.4947, 0.9648], ["Y", 0.9274, 0.7712, 0.8149], ["O", 0.1406, 0.6017, 0.7571], ["O", 0.7786, 0.0978, 0.9059], ["O", 0.6618, 0.8363, 0.9658], ["O", 0.3684, 0.6026, 0.7152], ["O", 0.8269, 0.2349, 0.6743], ["O", 0.2553, 0.9315, 0.8653], ["Y", 0.4335, 0.0972, 0.7325], ["O", 0.5397, 0.7359, 0.7652], ["O", 0.9866, 0.4996, 0.6163], ["Y", 0.6926, 0.652, 0.7648], ["O", 0.1215, 0.742, 0.8116], ["O", 0.1729, 0.8445, 0.6172], ["O", 0.7323, 0.7028, 0.7209], ["O", 0.6901, 0.8018, 0.906], ["O", 0.3431, 0.1764, 0.619], ["Y", 0.6596, 0.0459, 0.7734], ["O", 0.316, 0.037, 0.7751], ["O", 0.1141, 0.2304, 0.6804], ["O", 0.8281, 0.021, 0.7455], ["O", 0.532, 0.0317, 0.6197], ["Y", 0.9274, 0.1848, 0.7084], ["O", 0.9726, 0.4513, 0.845], ["La", 0.279, 0.9538, 0.9315], ["Y", 0.607, 0.8212, 0.7159], ["O", 0.5018, 0.9259, 0.8099], ["O", 0.3353, 0.1601, 0.9644], ["O", 0.5072, 0.4893, 0.616], ["La", 0.5, 0.2606, 0.8791], ["Y", 0.3256, 0.9755, 0.8202], ["Y", 0.9203, 0.2938, 0.8798], ["La", 0.5483, 0.3343, 0.7972], ["O", 0.9848, 0.9897, 0.6169], ["La", 0.107, 0.678, 0.8684], ["Y", 0.1449, 0.091, 0.6464], ["Y", 0.5109, 0.6693, 0.9366], ["O", 0.6191, 0.219, 0.7636], ["O", 0.6612, 0.8353, 0.6188], ["O", 0.4953, 0.0078, 0.9641], ["O", 0.2713, 0.5141, 0.8076], ["La", 0.9746, 0.4569, 0.7971], ["O", 0.2543, 0.1486, 0.902], ["O", 0.4988, 0.0789, 0.9064], ["O", 0.5075, 0.179, 0.835], ["O", 0.9271, 0.7736, 0.8622], ["O", 0.4685, 0.6937, 0.8576], ["O", 0.9543, 0.8345, 0.7671], ["O", 0.1009, 0.0092, 0.8209], ["Y", 0.4915, 0.6512, 0.6431], ["O", 0.1633, 0.8024, 0.9666], ["O", 0.1692, 0.3546, 0.9633], ["O", 0.846, 0.1796, 0.6177], ["La", 0.6575, 0.6464, 0.8675], ["O", 0.084, 0.5718, 0.6715], ["Y", 0.1497, 0.8087, 0.764], ["Y", 0.1671, 0.585, 0.9377], ["La", 0.022, 0.1115, 0.7801], ["O", 0.4879, 0.4913, 0.9649], ["O", 0.0551, 0.8806, 0.6701], ["La", 0.5458, 0.915, 0.8835], ["O", 0.7493, 0.36, 0.9003], ["O", 0.5211, 0.9592, 0.7318], ["O", 0.8779, 0.1998, 0.7936], ["O", 0.058, 0.2062, 0.8631], ["O", 0.3242, 0.6475, 0.6183], ["O", 0.6738, 0.3487, 0.9647], ["La", 0.5443, 0.3342, 0.6476], ["Y", 0.009, 0.6928, 0.6428], ["O", 0.1615, 0.3153, 0.6191], ["Y", 0.8386, 0.9804, 0.939], ["Y", 0.3095, 0.3084, 0.9381], ["O", 0.4656, 0.4762, 0.9048]]}, "definitions": "The barrier for holes is the channel's valence edge less the insulator's, and that for electrons is the insulator's conduction edge less the channel's. By our own rule, the glass's valence edge passes over one filled level for every 20 anions, which in oxides usually puts it 0.2 to 0.7 eV under the highest, and with nitrogen can put it further. Its conduction edge passes over up to as many empty levels that are spread over fewer than ten atoms.", "run_times": ["r²SCAN and HSE06 on the channel's crystal (8 atoms): 8 s on 16 vCPUs (Intel Xeon).", "melt, quench and vibrations of the glass with PET-MAD, 6 runs (95 atoms): 1,734 to 2,114 s each on 4 vCPUs (AMD EPYC).", "r²SCAN relaxation of the glass in the DFT code, 6 runs (95 atoms): 116 to 530 s each on 16 vCPUs (AMD EPYC, Intel Xeon).", "levels of the glass in the DFT code, once with HSE06 and twice with dielectric-dependent PBE0, 6 runs (95 atoms): 254 to 1,457 s each on 16 vCPUs (AMD EPYC, Intel Xeon).", "melt and quench of the insulator on the channel with PET-MAD, 10 runs (270 atoms): 1,200 to 3,669 s each on 16 vCPUs (AMD EPYC).", "r²SCAN relaxation of the stack in the DFT code, 10 runs (366 atoms): 205 to 463 s each on 16 vCPUs (AMD EPYC, Intel Xeon)."]}